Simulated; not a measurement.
{"material": "P4₂/nmc ZrO₂(001) on monolayer MoTe₂", "what": "A dielectric film's permittivity, and the inverse capacitance of its ideal interface, calculated in r²SCAN+rVV10", "check_against_measurements": "The interface capacitance from this method failed its check against measurements, so it is only an ideal, abrupt interface's and shouldn't be taken for a real device's. On six measured capacitors it did worse than guessing, being about 60 m²/F too low for two of amorphous Al₂O₃, for which sapphire stood in, and from 7 too low to 9 too high for the others. The permittivities were far better than guessing, but also missed the bars that were set beforehand: the static one through a few crystals with soft modes, and the electronic one narrowly.", "cell": {"method": "Both lattices are from r²SCAN+rVV10 in VASP, and the channel is strained to fit the film. This is the pair's smallest fit, whose faces needn't be those that would grow. The learned potential PET-MAD, with D3's dispersion, relaxed 32 placings and chose the endings and how the two lie, on a thicker channel that was then cut to one layer. r²SCAN+rVV10 in our DFT code then relaxed the stack to 0.01 eV/Å, within any symmetry that it nearly had, and with the channel's furthest plane of atoms held where that potential left it. The DFT runs have no spin. It wasn't searched for unstable modes, and nothing tests whether the two would react.", "film": {"bulk_lattice_lengths_A": [3.596, 3.596, 5.201], "atoms": 135, "thickness_between_outer_atoms_A": 22.9, "plane_at_the_interface_before_relaxing": "5 O"}, "channel": {"bulk_lattice_lengths_A": [3.546, 3.546, 14.239], "atoms": 18, "thickness_between_outer_atoms_A": 3.7, "plane_at_the_interface_before_relaxing": "6 Te", "strain_in_the_plane": "+1.4% and −2.4%"}, "shortest_distance_across": "3.32 Å, from the channel's Te to the film's O"}, "warnings": ["The film meets the channel with a bare cut of its crystal, whose atoms lack neighbours. A real, passivated face may lie further off, and each Å of vacuum adds 11.3 m²/F."], "definitions": "The permittivity is along the film's normal. For a film of thickness t, 1/C per area is t/(ε ε₀) plus this one interface's inverse capacitance, and a capacitor's other interface adds its own. t counts from where the film would begin if all its atoms had the density of its middle, and each Å by which that plane is moved into the film adds 11.29/ε m²/F. A negative value only means that the film acts thinner than t. The added oxide thickness is the same quantity in Å of SiO₂. The channel's quantum capacitance is left out, and is a further term in series, which can be far larger. Here t counts from 2.67 Å above the channel's highest atom. Our DFT code's own output counts t from the input's dielectric_boundary, midway between the two sides, so it prints another value.", "with_relaxed_ions": {"method": "r²SCAN+rVV10, on 9×3 k-points with 0.026 eV of Fermi–Dirac smearing. A charged sheet over the film draws in 3×10¹² holes per cm², and the values come from a straight line through the potential's change in the film. The ions relax in its field, at 0 K, with the film free along its normal and in shear but clamped in its plane. Constant forces cancel those that the first relaxation left. Electrons were tried first, with frozen ions, and gave no value.", "program": "Our DFT code (PAW, 500 eV)", "known_error": "The permittivity was a median of 4% from measurements at room temperature, on 39 crystals, but four of the five measured above 30 came out 18 to 110% too high. The inverse capacitance failed its check, and in trials on about 40 stacks a thicker film, a tighter relaxation or an electrode's finer k-mesh moved it by up to 0.8 m²/F, but for one that then fell into another structure.", "warnings": ["Some of these results are doubtful; see the notes after them."], "errors_from_the_lines_bend_and_any_leak_alone": {"permittivity": 0.5, "inverse_capacitance_m2_per_F": 0.2}, "static_permittivity": 17.3, "inverse_interface_capacitance_m2_per_F": 10.3, "added_oxide_thickness_A": 3.6, "notes_on_the_results": {"warnings": ["The gate stack's results may be inaccurate because the permittivity varies by 2.8% near the middle of the film. Use a thicker film of one material."]}}, "with_frozen_ions": {"method": "r²SCAN+rVV10, on 9×3 k-points with 0.026 eV of Fermi–Dirac smearing. A charged sheet over the film draws in 3×10¹² holes per cm², and the values come from a straight line through the potential's change in the film. The ions are frozen. Electrons were tried first, with frozen ions, and gave no value.", "program": "Our DFT code (PAW, 500 eV)", "known_error": "The permittivity was 5% too high on average, against 36 measured crystals. This inverse capacitance wasn't compared with measurements. A k-mesh twice as fine moved it by up to 0.3 m²/F on ten electrodes. VASP repeated it within 0.5 on five of the six stacks that had a value in both codes.", "errors_from_the_lines_bend_and_any_leak_alone": {"permittivity": 0.03, "inverse_capacitance_m2_per_F": 0.2}, "electronic_permittivity": 4.68, "inverse_interface_capacitance_m2_per_F": 11.3, "added_oxide_thickness_A": 3.9}, "bulk_crystal": {"method": "The dielectric response of the film's bulk crystal in r²SCAN+rVV10, along the film's normal, at 0 K and in a fixed cell", "program": "our DFT code", "known_error": "Against measurements, the electronic value was 5% too high on average (41 crystals). The static one was a median of 5% off (43), but up to 60% too high where a mode is soft, and over three times too high in rutile.", "warnings": ["Some of these results are doubtful; see the notes after them."], "pressure_at_this_lattice_GPa": -0.3, "static_permittivity": 18.1, "electronic_permittivity": 4.73, "notes_on_the_results": {"warnings": ["The static dielectric tensor may be off by 0.1% because a polar mode is soft. Rerun with .accuracy('high') and without any SCF tolerance, then compare the two tensors."]}}, "structure": {"about": "As relaxed above. The first 135 atoms are the film's.", "cell_in_the_plane_A": [[3.596, 0.0], [0.0, 17.979]], "symbols": "O Zr O O Zr O O Zr O O Zr O O Zr O O Zr O O Zr O O Zr O O Zr O O Zr O O Zr O O Zr O O Zr O O Zr O O Zr O O Zr O O Zr O O Zr O O Zr O O Zr O O Zr O O Zr O O Zr O O Zr O O Zr O O Zr O O Zr O O Zr O O Zr O O Zr O O Zr O O Zr O O Zr O O Zr O O Zr O O Zr O O Zr O O Zr O O Zr O O Zr O O Zr O O Zr O O Zr O O Zr O O Zr O Te Mo Te Te Mo Te Te Mo Te Te Mo Te Te Mo Te Te Mo Te", "positions_A": "1.71 0.04 35.49; 1.71 1.84 34.56; 3.50 1.83 33.62; 1.71 0.04 32.88; 3.50 0.04 31.91; 3.50 1.83 30.91; 1.71 0.04 30.30; 1.71 1.84 29.29; -0.09 1.83 28.27; 1.71 0.04 27.70; -0.09 0.03 26.68; -0.09 1.83 25.66; 1.71 0.04 25.10; 1.71 1.84 24.08; -0.09 1.83 23.05; 1.71 0.04 22.50; -0.09 0.03 21.47; -0.09 1.83 20.45; 1.71 0.04 19.88; 1.71 1.83 18.87; -0.08 1.84 17.86; 1.68 0.03 17.25; 3.50 0.04 16.25; 3.18 1.84 15.32; 1.43 0.06 14.50; 1.79 1.84 13.58; 3.56 1.81 12.66; 1.71 3.63 35.50; 1.71 5.43 34.56; 3.50 5.43 33.62; 1.71 3.63 32.89; 3.50 3.63 31.91; 3.50 5.43 30.92; 1.71 3.63 30.30; 1.71 5.43 29.29; -0.09 5.43 28.28; 1.71 3.63 27.71; -0.09 3.63 26.69; -0.09 5.43 25.66; 1.71 3.63 25.11; 1.71 5.43 24.08; -0.09 5.43 23.06; 1.71 3.63 22.50; -0.09 3.63 21.48; -0.08 5.43 20.46; 1.71 3.63 19.89; 1.70 5.43 18.87; 3.50 5.43 17.87; 1.69 3.64 17.25; -0.08 3.63 16.26; 3.36 5.43 15.31; 1.41 3.63 14.48; 1.08 5.43 13.55; 2.90 5.42 12.64; 1.71 7.23 35.50; 1.71 9.03 34.56; 3.50 9.03 33.62; 1.71 7.23 32.89; 3.50 7.23 31.91; 3.50 9.03 30.91; 1.71 7.23 30.30; 1.71 9.03 29.29; -0.09 9.03 28.27; 1.71 7.23 27.71; -0.09 7.23 26.69; -0.09 9.03 25.66; 1.71 7.23 25.11; 1.71 9.02 24.08; -0.09 9.03 23.05; 1.71 7.23 22.50; -0.09 7.23 21.48; -0.09 9.03 20.45; 1.71 7.23 19.89; 1.72 9.02 18.87; -0.08 9.02 17.86; 1.69 7.22 17.25; -0.08 7.23 16.26; 3.18 9.02 15.32; 1.41 7.23 14.47; 1.80 9.02 13.58; 3.57 9.04 12.66; 1.71 10.83 35.49; 1.71 12.62 34.55; 3.50 12.62 33.62; 1.71 10.82 32.88; 3.50 10.83 31.91; 3.50 12.62 30.91; 1.71 10.82 30.30; 1.71 12.62 29.29; -0.09 12.62 28.27; 1.71 10.82 27.70; -0.09 10.83 26.68; -0.09 12.62 25.65; 1.71 10.82 25.10; 1.71 12.62 24.07; -0.09 12.62 23.05; 1.71 10.82 22.50; -0.09 10.83 21.47; -0.09 12.62 20.44; 1.71 10.82 19.88; 1.70 12.62 18.85; 3.50 12.63 17.85; 1.69 10.83 17.25; 3.50 10.82 16.25; 3.34 12.61 15.28; 1.42 10.80 14.50; 1.13 12.59 13.54; 2.96 12.56 12.62; 1.71 14.42 35.49; 1.71 16.22 34.55; 3.50 16.22 33.62; 1.71 14.42 32.88; 3.50 14.42 31.91; 3.50 16.22 30.91; 1.71 14.42 30.30; 1.71 16.22 29.29; -0.09 16.22 28.27; 1.71 14.42 27.70; -0.09 14.42 26.68; -0.09 16.22 25.65; 1.71 14.42 25.10; 1.71 16.22 24.07; -0.09 16.22 23.05; 1.71 14.42 22.49; -0.09 14.42 21.46; -0.09 16.22 20.44; 1.71 14.42 19.86; 1.70 16.22 18.85; 3.50 16.21 17.85; 1.70 14.42 17.20; -0.07 14.42 16.23; 3.34 16.23 15.28; 1.34 14.42 14.40; 1.16 16.25 13.54; 2.99 16.27 12.62; 2.39 2.51 6.04; 0.59 3.51 7.82; 2.37 2.56 9.63; 0.61 17.50 6.07; 2.41 0.51 7.87; 0.62 17.52 9.67; 2.40 14.52 6.07; 0.59 15.49 7.88; 2.38 14.49 9.67; 0.60 11.53 6.03; 2.40 12.49 7.85; 0.61 11.49 9.64; 2.39 8.53 6.00; 0.59 9.50 7.81; 2.37 8.50 9.60; 0.61 5.51 6.00; 2.41 6.51 7.79; 0.62 5.54 9.59"}, "run_times": ["structure search with the learned potential PET-MAD and D3 (171 atoms): 397 s on 16 vCPUs (Intel Xeon).", "r²SCAN+rVV10 relaxation of the stack in our DFT code (153 atoms): 979 s on 32 vCPUs (AMD EPYC).", "r²SCAN+rVV10 gating of the stack with frozen ions in our DFT code, 2 runs (153 atoms): 945 to 1,045 s each on 32 vCPUs (AMD EPYC).", "r²SCAN+rVV10 gating of the stack with relaxed ions in our DFT code (153 atoms): 5,227 s on 60 vCPUs (Intel Xeon).", "r²SCAN+rVV10 dielectric response of the bulk crystal in our DFT code (6 atoms): 16 s on 16 vCPUs (AMD EPYC)."]}